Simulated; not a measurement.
{"formula": "Ni4IrCu", "space_group": "C2/m", "property": "magnetic ground state among collinear orders", "method": {"name": "r²SCAN", "program": "our DFT code", "known_error": "On metals of V to Ni other than oxides and halides in our tests, it told rightly whether a magnet has a net moment or is an antiferromagnet in 82 of 96, made strong magnets' net moments 14% too large on average, and gave moments to 13 of 22 that have no magnetic order. Its competing phases and elements may have used any of our builds. Put on one zero, their energies agreed within 0.13 meV per atom in nine of ten, but about one magnetic run in fifty ended in another state."}, "notes": ["The moments are spins alone, and a site's is that within a sphere whose radius is about 0.4 of its atom's shortest bond.", "A label such as Ni1 counts that element's sites, in the structure's order.", "The values with spin–orbit coupling rest on a further run, with no atom moved and the spins started along c. All the others leave it out.", "Moments that are too large can reverse the polarisation's sign, as they do in iron.", "In our tests r²SCAN made most magnetic metals' net moments too large, a few by over half. A weak moment can be several times too large, and even a large one may not be real."], "caution": "Some of these results are doubtful; see the notes after them.", "structure": {"cell": {"a": 4.371, "b": 7.571, "c": 4.383, "beta": 109.49}, "sites": [["Ni", "4g", 0, 0.3328, 0], ["Ni", "4h", 0, 0.1679, 0.5], ["Ir", "2a", 0, 0, 0], ["Cu", "2d", 0, 0.5, 0.5]], "relaxed_in": "r²SCAN", "starting_structure": "a calculated one from the Alexandria database"}, "values": {"magnetic_order": "ferromagnetic", "kind_of_order_is_decided_in_this_method": true, "net_moment_μB_per_formula_unit": 3.34, "magnetisation_T": 0.57, "site_moments_μB": {"Ni1": 0.63, "Ni2": 0.79, "Ir": 0.64, "Cu": 0.08}, "spin_polarisation_at_fermi_level_percent": -61, "with_spin_orbit": {"sizes_of_spin_moments_μB": {"Ni": {"from": 0.59, "to": 0.76}, "Ir": 0.58}, "net_spin_moment_μB_per_formula_unit": 3.14}, "without_it_on_the_same_k_points": {"sizes_of_spin_moments_μB": {"Ni": {"from": 0.65, "to": 0.8}, "Ir": 0.67}, "net_spin_moment_μB_per_formula_unit": 3.42}, "list_of_orders": [{"order": "parallel spins", "energy_meV_per_magnetic_atom": 0}, {"order": "spins opposed in none of the Ni2–Ni2 pairs at 2.51 Å, none at 2.54 Å and 2/5 at 4.37 Å (0.6 μB on only half of the Ni and 0.1 μB on Ir)", "energy_meV_per_magnetic_atom": 31}, {"order": "spins opposed in half of the Ni2–Ni2 pairs at 2.51 Å, 2/3 of the Ni1–Ni1 pairs at 2.52 Å, all of the Ni2–Ni2 pairs at 2.54 Å and 7/10 at 4.37 Å (0.4 μB on Ni and 0.1 μB on Ir)", "energy_meV_per_magnetic_atom": 34}, {"order": "spins opposed in all of the Ni2–Ni2 pairs at 2.51 Å, 2/3 of the Ni1–Ni1 pairs at 2.52 Å, none of the Ni2–Ni2 pairs at 2.54 Å and 3/5 at 4.37 Å (0.3 μB on Ni and 0.2 μB on Ir)", "energy_meV_per_magnetic_atom": 36}]}, "ground_state": {"method": "r²SCAN", "program": "our DFT code", "energy_above_hull_meV_per_atom": 37}, "repeats": [{"of": "relaxation and ground state", "report": ["VASP relaxed Ni₄IrCu again in r²SCAN, from our DFT code's structure but with its own starting spins, with VASP's own PAW files and energies of the elements. Our DFT code's values are in brackets.", "It has space group C2/m, with a = 4.369 Å (4.371 Å), b = 7.566 Å (7.571 Å), c = 4.384 Å (4.383 Å), β = 109.56° (109.49°).", "Formation energy: 0.030 eV per atom (0.030).", "Volume: 11.38 Å³ per atom (11.39).", "Gap: 0.00 eV (0.00).", "Net moment: 3.31 μB per formula unit (3.34).", "Largest site moment: 0.79 μB (0.79).", "Magnetism: ferromagnetic, with a net moment of 3.31 μB per formula unit (μ₀M = 0.564 T). The moments within atomic spheres, whose radii are about 0.4 of each atom's shortest bond and so grow with it, are Ni1 0.62, Ni2 0.79, Ir 0.64, Cu 0.08 μB.", "This is the lowest state found from 27 collinear starts. On the structure relaxed from parallel spins, rougher runs with fewer k-points give the states these energies in meV per Ni or Ir atom, by the share of pairs that are opposed: parallel, 0; none of Ni2–Ni2 at 2.51 Å, half of Ni1–Ni2 at 2.52 Å and 2/5 of Ni2–Ni2 at 4.37 Å (0.2 to 0.7 μB on Ni and 0.2 μB on Ir), +32; half of Ni2–Ni2 at 2.51 Å, 1/4 of Ni1–Ni2 at 2.52 Å and 7/10 of Ni2–Ni2 at 4.37 Å (0.4 μB on Ni and 0.1 μB on Ir), +36; all of Ni2–Ni2 at 2.51 Å, half of Ni1–Ni2 at 2.52 Å and 3/5 of Ni2–Ni2 at 4.37 Å (0.3 μB on Ni and 0.2 μB on Ir), +38. With each relaxed and with the full k-points, the best other state (none of Ni2–Ni2 at 2.51 Å and 2/5 at 4.37 Å) lies 30 meV per Ni or Ir atom higher. The list leaves out further states, from +39 up."], "run_times": {"this_calculation": ["VASP, r²SCAN single point, 2 runs (6 atoms, light settings): 2.9 min (80 k-points, spin-polarised) and 5.6 min (8×8×8 k-mesh) on 4 vCPUs (AMD EPYC).", "VASP, r²SCAN single point, 28 runs (spin-polarised): from 4.6 min (6 atoms, 8×8×8 k-mesh, light settings) to 41 min (12 atoms, 256 k-points, light settings) on 16 vCPUs, summing to 8.6 h.", "VASP, r²SCAN single point (12 atoms, 360 k-points, spin-polarised): 25 min on 32 vCPUs (AMD EPYC).", "The learned potential PET-OMat, finite-difference Hessian to precondition DFT's relaxation, 7 runs: from 8 s to 20 s (both of those: 12 atoms) on 4 vCPUs, summing to 1.7 min.", "VASP, r²SCAN relaxation, 3 runs (spin-polarised, 2 steps): from 8.2 min (6 atoms, 288 k-points) to 52 min (12 atoms, 144 k-points) on 16 vCPUs (AMD EPYC), summing to 89 min.", "VASP, r²SCAN relaxation, 4 runs (spin-polarised, 2 steps): from 14 min (6 atoms, 9×9×9 k-mesh) to 33 min (12 atoms, 360 k-points) on 32 vCPUs, summing to 96 min.", "VASP, r²SCAN single point with band energies (6 atoms, 9×9×9 k-mesh, bands at 476 k-points, spin-polarised): 35 min on 16 vCPUs (AMD EPYC).", "Together these used 235 vCPU-hours."]}}], "notes_on_the_results": {"notes": ["By their coarse meshes of k-points, the list's energies can be several meV off.", "The polarisation is averaged over about 0.1 eV, and is negative since it favours the minority spin.", "This is the lowest state found from 27 collinear starts. The list's distances and energies, per Ni or Ir atom, are from rougher runs with fewer k-points, on the structure relaxed from parallel spins. With the two compared states relaxed and with the full k-points, the best other state lies 30 meV per Ni or Ir atom higher. The list leaves out further states, from +39 up."]}}